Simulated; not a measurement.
{"formula": "BaCuO2", "space_group": "R-3m", "property": "dielectric response", "method": {"name": "PBEsol+U (U = 7 eV on Cu) perturbation theory, at 0 K", "program": "dft", "known_error": "In our tests of PBEsol on magnetic insulators, nearly all with a U, the electronic permittivity was typically 17% above the measured one (17 crystals, whose mean errors ran from 5 to 40%), and the static one typically 15% off, mostly too high, and at worst by about 43% (19, many measured at room temperature)."}, "notes": ["HSE06, or a U, can also open a gap in a crystal that is really a metal, and an insulator's response then doesn't apply to it.", "The remaining notes are on the crystal's structure and ground state.", "Without a U, r²SCAN can turn an insulating oxide or halide with moments into a metal.", "r²SCAN can give a metal moments that are too large, or that the real one lacks, and can choose the wrong order."], "caution": "Some of these results are doubtful; see the notes after them.", "values": {"static_permittivity": null, "electronic_permittivity": null, "ionic_permittivity": null, "refractive_index": null, "principal_refractive_indices": null, "birefringence": null, "reflectance_below_the_gap": null, "electronic_polarisability_Å3_per_formula_unit": null, "static_permittivity_tensor": null, "electronic_permittivity_tensor": null, "born_charges_e": null, "infrared_active_frequencies_cm-1": null, "permittivity_that_each_adds": null, "other_optical_frequencies_cm-1": null, "highest_polar_longitudinal_frequency_cm-1": null}, "structure": {"cell": {"a": 4.17, "c": 17.509}, "sites": [["Ba", "3a", 0, 0, 0], ["Cu", "3b", 0, 0, 0.5], ["O", "6c", 0, 0, 0.4018]], "relaxed_in": "r²SCAN", "starting_structure": "a calculated one from the Alexandria database"}, "ground_state": {"method": "r²SCAN", "program": "dft", "energy_above_hull_meV_per_atom": 182, "magnetic_order": "ferromagnetic", "kind_of_order_is_decided_in_this_method": false}, "notes_on_the_results": {"notes": ["No permittivity is given. In r²SCAN the gap is under 0.3 eV, so the crystal was relaxed again in PBEsol+U, with a U of 7 eV on Cu. These results are for that crystal, and the structure that is given is the one from which it began. The new cell is 3.2% smaller. In PBEsol+U the crystal has no gap, so it screens a steady field completely.", "The crystal has no gap in r²SCAN, and a separate run found one of 1.60 eV in HSE06.", "The remaining notes are on the crystal's structure and ground state.", "The crystal lies 182 meV per atom above another structure of this formula, one from the Materials Project in space group Cmcm.", "The magnetic order is undecided, since the lowest states are too close to rank with confidence.", "A distortion to a lower symmetry strains the crystal by up to 1.8% and shifts atoms by up to 0.03 Å, which is averaged out in the structure that is given."]}, "run_times": {"this_property": ["PBEsol+U single point, 2 runs (4 atoms, 98 k-points, spin-polarised): 8 to 10 s each on 4 vCPUs (Intel Xeon).", "PBEsol+U search for the lowest filling of the orbitals (4 atoms, 30 k-points, spin-polarised, light settings): 13 s on 4 vCPUs (Intel Xeon).", "PBEsol+U relaxation, 2 runs (4 atoms, spin-polarised): 14 s (450 k-points, 7 steps) and 83 s (2,560 k-points, 5 steps) on 16 vCPUs (Intel Xeon).", "PBEsol+U single point with band energies, 3 runs (4 atoms, 2,560 k-points, spin-polarised): from 12 s (bands at 72 k-points) to 46 s (bands at 674 k-points) on 16 vCPUs, summing to 1.7 min.", "Together these used 55 vCPU-minutes."]}}